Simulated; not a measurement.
{"formula": "NbCoNiPt", "space_group": "Pmmm", "property": "magnetic ground state among collinear orders", "method": {"name": "r²SCAN", "program": "dft", "known_error": "On metals of V to Ni other than oxides and halides in our tests, it told rightly whether a magnet has a net moment or is an antiferromagnet in 82 of 96, made strong magnets' net moments 14% too large on average, and gave moments to 13 of 22 that have no magnetic order. Its competing phases and elements may have used any of our builds. Put on one zero, their energies agreed within 0.13 meV per atom in nine of ten, but about one magnetic run in fifty ended in another state."}, "notes": ["The moments are spins alone, and a site's is that within a sphere whose radius is about 0.4 of its atom's shortest bond.", "The values with spin–orbit coupling rest on a further run, with no atom moved and the spins started along c. All the others leave it out.", "r²SCAN puts the magnetic metals Cr, Fe and Co too low in energy beside many of their compounds, so one that has been made can seem unstable, most of all where that element is among its competing phases.", "Plain r²SCAN's moments in the antiferromagnetic metals that we tested were about right where the measured ones are large, but 1 to 2 μB too high where those are about 2 μB or less. Plain r²SCAN also gives moments, small or large, to many metals that have no magnetic order."], "caution": "Some of these results are doubtful; see the notes after them.", "values": {"magnetic_order": "antiferromagnetic", "kind_of_order_is_decided_in_this_method": true, "net_moment_μB_per_formula_unit": 0.0, "site_moments_μB": {"Co": [1.15, -1.15]}, "with_spin_orbit": {"sizes_of_spin_moments_μB": {"Co": 1.13}}, "without_it_on_the_same_k_points": {"sizes_of_spin_moments_μB": {"Co": 1.12}}, "list_of_orders": [{"order": "the ground state's order (spins opposed in none of the Co–Co pairs at 3.63 Å, all at 3.73 Å and all at 3.89 Å)", "energy_meV_per_magnetic_atom": -24}, {"order": "spins opposed in all of the Co–Co pairs at 3.63 Å, all at 3.73 Å and none at 3.89 Å", "energy_meV_per_magnetic_atom": -24}, {"order": "spins opposed in none of the Co–Co pairs at 3.63 Å, none at 3.73 Å and all at 3.89 Å", "energy_meV_per_magnetic_atom": -13.2}, {"order": "spins opposed in none of the Co–Co pairs at 3.63 Å, all at 3.73 Å and none at 3.89 Å (0.6 μB on Co)", "energy_meV_per_magnetic_atom": -5.2}, {"order": "no moments", "energy_meV_per_magnetic_atom": 0}]}, "structure": {"cell": {"a": 3.639, "b": 3.767, "c": 3.879}, "sites": [["Nb", "1a", 0, 0, 0], ["Co", "1f", 0.5, 0.5, 0], ["Ni", "1d", 0.5, 0, 0.5], ["Pt", "1g", 0, 0.5, 0.5]], "relaxed_in": "r²SCAN", "starting_structure": "a calculated one from the Alexandria database"}, "ground_state": {"method": "r²SCAN", "program": "dft", "energy_above_hull_meV_per_atom": 82}, "notes_on_the_results": {"notes": ["By their coarse meshes of k-points, the list's energies can be several meV off.", "Spins are parallel out to 3.64 Å, and opposed in all of the Co–Co pairs at 3.77 Å and in all at 3.88 Å. The spins form alternating (011) layers, 2.7 Å apart.", "This is the lowest state found from ten collinear starts. The list's distances and energies, per Co, are from rougher runs with fewer k-points, on the structure relaxed from parallel spins. With the two compared states relaxed and with the full k-points, this state lies 31 meV per Co below the state without moments. The list leaves out further states, from −3.4 up."]}}